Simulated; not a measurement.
{"formula": "C10H14", "space_group": "P2_1/c", "property": "relaxed structure and formation energy", "method": {"name": "r²SCAN+rVV10", "program": "dft", "known_error": "On molecular and organic crystals with hydrogen in our tests, none with a Hubbard U, it put 14 formation energies 0.1 eV per atom below their measured enthalpies, and made volumes 5% too small, on average. Its competing phases and elements may have used any of our builds. Put on one zero, their energies agreed within 0.13 meV per atom in nine of ten, but about one magnetic run in fifty ended in another state."}, "notes": ["The hull is built from a list of measured and predicted phases of these elements, in the same method. Most of those were relaxed by a learned potential and then loosely by DFT, which in a few left the potential's cell as it was.", "The formation energy leaves out zero-point energy, which matters with so much hydrogen.", "The cohesive energy is relative to free atoms, and not to free molecules.", "An organic compound can lie far above the hull and still keep, since its bonds change only over high barriers.", "The groups are judged by their atoms' distances, and leave out bonds to metals.", "A label such as C1 counts that element's sites, in the structure's order.", "The formation energy is relative to graphite and H₂ molecules.", "Our list of phases has no other structure of this formula, so none was compared.", "In a crystal of molecules, the gap in r²SCAN+rVV10 was typically 35 to 45% narrower than by G₀W₀ in our tests."], "structure": {"cell": {"a": 8.532, "b": 5.988, "c": 8.374, "beta": 110.53}, "sites": [["C", "4e", -0.0049, 0.1985, 0.4138], ["C", "4e", 0.134, 0.5445, 0.1537], ["C", "4e", 0.127, 0.1542, 0.5644], ["C", "4e", 0.2742, 0.592, 0.3189], ["C", "4e", 0.3903, 0.7216, 0.8032], ["H", "4e", -0.0074, 0.1457, 0.8468], ["H", "4e", 0.221, 0.6399, 0.4156], ["H", "4e", 0.2258, 0.2768, 0.6141], ["H", "4e", 0.3462, 0.0609, 0.8642], ["H", "4e", 0.3212, 0.5653, 0.7659], ["H", "4e", 0.445, 0.7373, 0.2068], ["H", "4e", 0.4924, 0.6924, 0.9239]], "relaxed_in": "r²SCAN+rVV10", "before_relaxation": {"source": "a measured one from the Crystallography Open Database", "space_group": "P2_1/c", "cell": {"a": 9.092, "b": 6.096, "c": 8.967, "beta": 114.99}, "sites": [["C", "4e", 0.0056, 0.1892, 0.4243], ["C", "4e", 0.1263, 0.5551, 0.1532], ["C", "4e", 0.1291, 0.1352, 0.5728], ["C", "4e", 0.26, 0.6153, 0.3182], ["C", "4e", 0.3774, 0.7297, 0.8094], ["H", "4e", 0.01, 0.183, 0.874], ["H", "4e", 0.2115, 0.6775, 0.3864], ["H", "4e", 0.218, 0.237, 0.635], ["H", "4e", 0.3167, 0.0175, 0.8715], ["H", "4e", 0.3244, 0.5929, 0.7656], ["H", "4e", 0.4238, 0.7127, 0.2392], ["H", "4e", 0.4617, 0.7062, 0.9177]]}}, "values": {"formation_energy_eV_per_atom": -0.105, "energy_above_hull_meV_per_atom": 83, "cohesive_energy_eV_per_atom": 4.68, "band_gap_eV": 4.11, "gap_is_direct": true, "least_direct_gap_eV": 4.11, "density_g_per_cm3": 1.11, "volume_Å3_per_atom": 8.35, "magnetic_order": "none", "covalent_groups_of_non_metals_per_formula_unit": {"C10H14": 1}, "dimensions_of_bonding": 0, "is_polar": false, "nearest_neighbours_Å": {"C–H": 1.09, "C–C": 1.39}, "neighbours": {"C1 and C3": "1 H at 1.09 Å and 2 C at 1.39 to 1.40 Å (C–C–C 121°)", "C2": "3 C (2 at 1.40 and 1 at 1.51 Å)", "C4": "2 H at 1.09 and 1.10 Å (107° apart) and 2 C at 1.51 and 1.53 Å (C–C–C 113°)", "C5": "3 H at 1.09 Å and 1 C at 1.53 Å", "H1, H2, H3, H4, H5, H6 and H7": "1 C at 1.09 to 1.10 Å"}, "lowest_mixture_of_other_formulas": [{"formula": "CH4", "space_group": "I-43m", "share_of_atoms": 0.729, "formation_energy_eV_per_atom": -0.258, "structure_is_from": "the Materials Project"}, {"formula": "C", "share_of_atoms": 0.271}], "energy_above_that_mixture_meV_per_atom": 83}, "measured": ["Measured at 220 K: a = 9.092 Å, b = 6.096 Å, c = 8.967 Å and β = 114.99° (Yufit, Acta Crystallographica C, 2013; COD 2018824). The relaxed volume is 11.1% smaller. In the measured cell, the relaxed fractional coordinates put every atom but H within 0.19 Å of its measured place, and every H within 0.44 Å. A measured place of H is often rough, above all where it was found with X-rays, which hardly see H and put it too near the atom that it is bonded to.", "Measured: volume 9.45 Å³/atom (178 K, diffraction).", "Measured: volume 9.38 Å³/atom (220 K, diffraction)."], "notes_on_the_results": {"notes": ["DFT reaches this structure both by itself and after a learned potential has taken the relaxation's first steps. No distortion of lower symmetry was looked for, except any that an order of spins or orbitals brings, so the crystal may be unstable against one.", "Its volume ends 11% smaller and its cell's c ends 7% shorter than in the measured structure from which it began. The calculation leaves out thermal and zero-point expansion.", "The strongest bonds, judged by their lengths, form separate C₁₀H₁₄ groups, and the shortest contact between those is H–H at 2.13 Å. Between atoms other than H it is C–C at 3.50 Å.", "No moments survive from a start with parallel spins.", "The band gap is direct, at Γ."]}, "run_times": {"relaxation_and_ground_state": ["The learned potential PET-MAD, first guess at the structure, which DFT may not use (48 atoms): 21 s on 4 vCPUs (AMD EPYC).", "r²SCAN+rVV10 single point, 2 runs (48 atoms, 24 k-points, spin-polarised): 9 s each on 16 vCPUs (AMD EPYC).", "r²SCAN+rVV10 relaxation, 5 runs (48 atoms): from 5 s (18 k-points, 3 steps) to 21 s (24 k-points, 15 steps) on 16 vCPUs (AMD EPYC), summing to 62 s.", "r²SCAN+rVV10 single point with band energies, 3 runs (48 atoms, 24 k-points): from 5 s (bands at 24 k-points) to 11 s (bands at 70 k-points) on 16 vCPUs (AMD EPYC), summing to 22 s.", "Together these used 29 vCPU-minutes."]}}